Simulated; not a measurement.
{"formula": "YPS", "space_group": "P4/nmm", "property": "relaxed structure and formation energy", "method": {"name": "r²SCAN", "program": "dft", "known_error": "On compounds other than oxides and halides in our tests, it missed measured formation enthalpies by 0.06 eV per atom and volumes by 1.6% on average. Its competing phases and elements may have used any of our builds. Put on one zero, their energies agreed within 0.13 meV per atom in nine of ten, but about one magnetic run in fifty ended in another state."}, "notes": ["A learned potential took the relaxation's first steps, and DFT finished it. No distortion of lower symmetry was looked for, except any that an order of spins or orbitals brings, so the crystal may be unstable against one.", "The hull is built from a list of measured and predicted phases of these elements, in the same method. Most of those were relaxed by a learned potential and then loosely by DFT, which in a few left the potential's cell as it was.", "In our tests the cohesive energies of 22 transition metals missed by 0.4 eV per atom on average, and a compound carries its elements' errors in proportion.", "The states at the Fermi level are averaged over about 0.1 eV.", "The formation energy is relative to hcp Y (ferromagnetic in r²SCAN, unlike the real metal; the moments lower that metal by about 40 meV per Y atom), black P (measured enthalpies usually start from red P or else from white P, which lies higher) and orthorhombic S₈."], "values": {"formation_energy_eV_per_atom": -1.743, "energy_above_hull_meV_per_atom": 62, "cohesive_energy_eV_per_atom": 5.23, "band_gap_eV": 0.0, "states_at_fermi_level_per_eV_per_atom": 0.08, "unenhanced_sommerfeld_coefficient_mJ_per_K2_per_mol_of_atoms": 0.18, "density_g_per_cm3": 4.33, "volume_Å3_per_atom": 19.41, "magnetic_order": "none", "dimensions_of_bonding": 3, "is_polar": false, "nearest_neighbours_Å": {"P–P": 2.62, "Y–S": 2.74}, "neighbours": {"Y": "5 S (4 at 2.74 and 1 at 2.93 Å) and 4 P at 3.02 Å", "P": "4 P at 2.62 Å and 4 Y at 3.02 Å", "S": "5 Y (4 at 2.74 and 1 at 2.93 Å)"}, "shortest_distances_of_other_pairs_Å": {"Y–Y": 3.7}, "lowest_mixture_of_other_formulas": [{"formula": "Y2S3", "space_group": "Ia-3", "share_of_atoms": 0.556, "formation_energy_eV_per_atom": -2.408, "structure_is_by_analogy": true}, {"formula": "YP5", "space_group": "P2_1/m", "share_of_atoms": 0.333, "formation_energy_eV_per_atom": -0.655, "structure_is_from": "the Materials Project"}, {"formula": "YP", "space_group": "Fm-3m", "share_of_atoms": 0.111, "formation_energy_eV_per_atom": -1.872, "structure_is_from": "the Materials Project"}], "energy_above_that_mixture_meV_per_atom": 22}, "structure": {"origin_choice": 2, "cell": {"a": 3.702, "c": 8.498}, "sites": [["Y", "2c", 0.25, 0.25, 0.2808], ["P", "2a", 0.75, 0.25, 0], ["S", "2c", 0.25, 0.25, 0.6259]], "relaxed_in": "r²SCAN", "before_relaxation": {"source": "a calculated one from the Alexandria database", "space_group": "P4/nmm", "origin_choice": 2, "cell": {"a": 3.702, "c": 8.528}, "sites": [["Y", "2c", 0.25, 0.25, 0.2792], ["P", "2a", 0.75, 0.25, 0], ["S", "2c", 0.25, 0.25, 0.6255]]}}, "notes_on_the_results": {"notes": ["Through its 4 P and 5 S, Y shares faces with 4 Y, edges with 8 Y, and corners with 4 Y.", "The crystal lies 62 meV per atom above another structure of this formula, one from the Materials Project in space group Pnma. That structure has a formation energy of −1.805 eV per atom and 20.0 Å³ per atom, and is listed with 24 atoms in its primitive cell. On its own mesh of k-points, that structure's gap is 0.7 eV in r²SCAN (a full calculation, which looks between those k-points, may find it up to 1 eV narrower, or closed). The Materials Project or the COD lists a sample in that space group.", "The Y₂S₃ in the mixture lies 9 meV per atom below a measured form, which is in space group P2_1/m (COD 4030479).", "No moments survive from a start with parallel spins.", "It has no gap, as the valence and conduction bands overlap, by at least 0.30 eV."]}, "run_times": {"relaxation_and_ground_state": ["The learned potential PET-MAD, first guess at the structure, which DFT may not use (6 atoms): 12 s on 4 vCPUs (AMD EPYC).", "r²SCAN single point, 4 runs (6 atoms): from 7 s (72 k-points, spin-polarised) to 13 s (726 k-points) on 4 vCPUs (Intel Xeon), summing to 38 s.", "r²SCAN relaxation (6 atoms, 144 k-points, 6 steps): 14 s on 4 vCPUs (Intel Xeon).", "r²SCAN single point with band energies, 4 runs (6 atoms, 196 k-points): from 9 s (bands at 37 k-points) to 12 s (bands at 123 k-points) on 4 vCPUs (Intel Xeon), summing to 40 s.", "r²SCAN single point with band energies (6 atoms, 196 k-points, bands at 554 k-points): 4 s on 16 vCPUs (AMD EPYC).", "Together these used 8.0 vCPU-minutes."]}}